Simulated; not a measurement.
{"formula": "VMnFeRu", "space_group": "F-43m", "property": "magnetic ground state among collinear orders", "method": {"name": "r²SCAN", "program": "dft", "known_error": "On metals of V to Ni other than oxides and halides in our tests, it told rightly whether a magnet has a net moment or is an antiferromagnet in 82 of 96, made strong magnets' net moments 14% too large on average, and gave moments to 13 of 22 that have no magnetic order. Its competing phases and elements may have used any of our builds. Put on one zero, their energies agreed within 0.13 meV per atom in nine of ten, but about one magnetic run in fifty ended in another state."}, "notes": ["The moments are spins alone, and a site's is that within a sphere whose radius is about 0.4 of its atom's shortest bond.", "r²SCAN puts the magnetic metals Cr, Fe and Co too low in energy beside many of their compounds, so one that has been made can seem unstable, most of all where that element is among its competing phases.", "Plain r²SCAN's moments in the antiferromagnetic metals that we tested were about right where the measured ones are large, but 1 to 2 μB too high where those are about 2 μB or less. Plain r²SCAN also gives moments, small or large, to many metals that have no magnetic order."], "caution": "Some of these results are doubtful; see the notes after them.", "values": {"magnetic_order": "antiferromagnetic", "kind_of_order_is_decided_in_this_method": true, "net_moment_μB_per_formula_unit": 0.0, "site_moments_μB": {"V": [0.38, -0.38], "Mn": [3.41, -3.41], "Fe": [2.23, -2.23], "Ru": [0.1, -0.1]}, "list_of_orders": [{"order": "the ground state's order (spins opposed in 3/4 of the Fe–V pairs at 2.57 Å and 1/4 of the Fe–Mn pairs at 2.57 Å)", "energy_meV_per_magnetic_atom": -24}, {"order": "Mn and Fe opposed to V (spins opposed in all of the Fe–V pairs at 2.57 Å and none of the Fe–Mn pairs at 2.57 Å) (1.2 μB on V)", "energy_meV_per_magnetic_atom": 0}, {"order": "spins opposed in half of the Fe–V pairs at 2.57 Å and half of the Fe–Mn pairs at 2.57 Å (0.2 μB on V)", "energy_meV_per_magnetic_atom": 45}, {"order": "Fe opposed to Mn (spins opposed in all of the Fe–V pairs at 2.57 Å and all of the Fe–Mn pairs at 2.57 Å) (1.1 μB on V)", "energy_meV_per_magnetic_atom": 125}]}, "structure": {"cell": {"a": 5.906}, "sites": [["V", "4a", 0, 0, 0], ["Mn", "4b", 0.5, 0.5, 0.5], ["Fe", "4c", 0.25, 0.25, 0.25], ["Ru", "4d", 0.75, 0.75, 0.75]], "relaxed_in": "r²SCAN", "starting_structure": "a calculated one from the Alexandria database"}, "ground_state": {"method": "r²SCAN", "program": "dft", "energy_above_hull_meV_per_atom": 111}, "notes_on_the_results": {"notes": ["By their coarse meshes of k-points, the list's energies can be several meV off.", "Spins are opposed in 1/4 of the Fe–Mn pairs at 2.56 Å.", "This is the lowest state found from ten collinear starts. The list's distances and energies, per Mn or Fe atom, are from rougher runs with fewer k-points, on the structure relaxed from parallel spins. With the two compared states relaxed and with the full k-points, this state lies 40 meV per Mn or Fe atom below the state that parallel spins led to. Some spins of a parallel start turned over by themselves, so there is no relaxed parallel state to compare with. The list leaves out further states, from +132 up.", "In its magnetic order, a distortion strains the crystal by up to 1.2% and shifts atoms by up to 0.05 Å, which is averaged out in the structure that is given."]}}